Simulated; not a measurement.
{"material": "amorphous Hf₀.₆Al₀.₄O₁.₃₁N₀.₃₃ on 4H-SiC", "family": "amorphous insulators on GaN and silicon carbide", "design": {"channel": "4H-SiC", "host": "Hf", "guest": "Al", "share": 0.4, "nitrogen": 0.2}, "what": "one periodic stack of amorphous Hf₀.₆Al₀.₄O₁.₃₁N₀.₃₃ and 4H-SiC(0001), with two interfaces", "formula": "Al16Hf24C120H24N16O60Si120", "method": "Quenched from the melt with the learned potential PET-MAD, and partly relaxed in r²SCAN with the channel's inner planes held. The barriers use this stack's line-up, HSE06 edges for the channel, and dielectric-dependent PBE0 edges for the vibrating glass. The channel is two mirrored halves, whose backs are capped with hydrogen and face each other across a gap.", "check_against_measurements": {"summary": "Barriers for holes were compared with 18 photoemission values from three groups, mostly of simple oxides on GaN. A change of insulator within one group's values was 0.63 eV off, against 1.03 eV for predicting no change, but among the metal oxides alone it was hardly better than predicting no change. Barriers for electrons failed the same check (1.6 eV off, no better than no change), and oxynitrides, the interface's own dipole and the other properties are unchecked.", "properties": {"barrier for holes": {"bar": "missed, with an error in a change of 0.63 eV, where 0.5 was allowed and predicting no change gives 1.03", "least_change_taken_as_resolved": "0.65 eV"}}, "failed": {"barrier for electrons": "an error in a change of 1.63 eV, against a bar of 0.50 and 1.60 for predicting no change"}}, "known_limit": "Against 12 measured cases on GaN and SiC, ten of this method's conduction edges were within about 0.8 eV, as often high as low. MgO's was about 3 eV too low, and that of an oxide of Al and Ti 1.5 eV too high. So a change in the barrier for electrons between insulators was no better than predicting none.", "caveats": ["By our own rule, a cell is partly crystallised if its cations' strongest Bragg peak is over half a perfect crystal's. Glassy ones have 0.15 to 0.4 of it, and some lie between.", "The hybrid's gaps of these glasses can miss those of real films by about 2 eV either way. Silica's is 9.9 eV against a measured 8.9 (Afanas'ev and Stesmans, 2000), and MgO's barriers on GaN are 2.3 eV for holes and 0.1 for electrons, against a measured 1.2 and 2.8 (Supardan and colleagues, 2019)."], "against_photoemission": "This very pair wasn't compared. In the check's Al₂Hf₂O₇ on 4H-SiC, the insulator's conduction edge over the channel's valence edge is 0.24 eV below one group's measured value, and the barrier for holes is 1.01 eV above one group's measured value. Nitrogen moves the valence edge, and this design may miss by another amount.", "quench_ps": 13.8, "partly_crystallised": false, "strongest_bragg_peak_of_the_cations": 0.267, "barriers_ev": {"electrons": 0.423, "holes": 1.502}, "r2scan_gap_at_one_k_point_ev": 2.86, "largest_force_left_ev_angstrom": 0.396, "structure_from_learned_potential": {"lattice_angstrom": [[9.228, 5.328, 0.0], [-9.228, 5.328, 0.0], [0.0, 0.0, 44.332]], "sites_fractional": [["Si", 0.0, 0.5034, 0.6171], ["Si", 0.1658, 0.8374, 0.6179], ["Si", 0.9994, 0.0017, 0.6193], ["Si", 0.1642, 0.3358, 0.6178], ["Si", 0.3319, 0.6712, 0.6177], ["Si", 0.3321, 0.171, 0.6185], ["Si", 0.4983, 0.5034, 0.6187], ["Si", 0.6682, 0.8408, 0.6171], ["Si", 0.4999, 0.0055, 0.6186], ["Si", 0.6668, 0.3414, 0.6191], ["Si", 0.832, 0.6703, 0.6194], ["Si", 0.8334, 0.1728, 0.6186], ["C", 0.1665, 0.6704, 0.6037], ["C", 0.3341, 0.0051, 0.6044], ["C", 0.1654, 0.1683, 0.6044], ["C", 0.3322, 0.5037, 0.6041], ["C", 0.5001, 0.8386, 0.6041], ["C", 0.4996, 0.337, 0.6044], ["C", 0.6657, 0.6712, 0.6045], ["C", 0.8345, 0.0059, 0.6045], ["C", 0.6663, 0.1728, 0.6049], ["C", 0.8323, 0.5045, 0.6043], ["C", 0.9981, 0.8352, 0.6044], ["C", 0.9988, 0.3355, 0.6036], ["Si", 0.1666, 0.6672, 0.5612], ["Si", 0.3336, 0.0012, 0.5615], ["Si", 0.1663, 0.1664, 0.5616], ["Si", 0.3332, 0.5006, 0.5615], ["Si", 0.5, 0.8343, 0.5613], ["Si", 0.4999, 0.3337, 0.5616], ["Si", 0.6665, 0.6674, 0.5616], ["Si", 0.8338, 0.0011, 0.5616], ["Si", 0.6666, 0.168, 0.5618], ["Si", 0.8328, 0.5008, 0.5615], ["Si", 0.9993, 0.8333, 0.5617], ["Si", 0.9996, 0.3333, 0.5612], ["C", 0.1667, 0.5, 0.5473], ["C", 0.3333, 0.8333, 0.5473], ["C", 0.1667, 1.0, 0.5473], ["C", 0.3333, 0.3333, 0.5473], ["C", 0.5, 0.6667, 0.5473], ["C", 0.5, 0.1667, 0.5473], ["C", 0.6667, 0.5, 0.5473], ["C", 0.8333, 0.8333, 0.5473], ["C", 0.6667, 1.0, 0.5473], ["C", 0.8333, 0.3333, 0.5473], ["C", 0.0, 0.6667, 0.5473], ["C", 0.0, 0.1667, 0.5473], ["Si", 0.1667, 0.5, 0.5046], ["Si", 0.3333, 0.8333, 0.5046], ["Si", 0.1667, 1.0, 0.5046], ["Si", 0.3333, 0.3333, 0.5046], ["Si", 0.5, 0.6667, 0.5046], ["Si", 0.5, 0.1667, 0.5046], ["Si", 0.6667, 0.5, 0.5046], ["Si", 0.8333, 0.8333, 0.5046], ["Si", 0.6667, 1.0, 0.5046], ["Si", 0.8333, 0.3333, 0.5046], ["Si", 0.0, 0.6667, 0.5046], ["Si", 0.0, 0.1667, 0.5046], ["C", 0.1667, 0.6667, 0.4903], ["C", 0.3333, 0.0, 0.4903], ["C", 0.1667, 0.1667, 0.4903], ["C", 0.3333, 0.5, 0.4903], ["C", 0.5, 0.8333, 0.4903], ["C", 0.5, 0.3333, 0.4903], ["C", 0.6667, 0.6667, 0.4903], ["C", 0.8333, 0.0, 0.4903], ["C", 0.6667, 0.1667, 0.4903], ["C", 0.8333, 0.5, 0.4903], ["C", 0.0, 0.8333, 0.4903], ["C", 0.0, 0.3333, 0.4903], ["Si", 0.1667, 0.6667, 0.4478], ["Si", 0.3333, 0.0, 0.4478], ["Si", 0.1667, 0.1667, 0.4478], ["Si", 0.3333, 0.5, 0.4478], ["Si", 0.5, 0.8333, 0.4478], ["Si", 0.5, 0.3333, 0.4478], ["Si", 0.6667, 0.6667, 0.4478], ["Si", 0.8333, 0.0, 0.4478], ["Si", 0.6667, 0.1667, 0.4478], ["Si", 0.8333, 0.5, 0.4478], ["Si", 0.0, 0.8333, 0.4478], ["Si", 0.0, 0.3333, 0.4478], ["C", 1.0, 0.5, 0.4337], ["C", 0.1667, 0.8333, 0.4337], ["C", 0.0, 0.0, 0.4337], ["C", 0.1667, 0.3333, 0.4337], ["C", 0.3333, 0.6667, 0.4337], ["C", 0.3333, 0.1667, 0.4337], ["C", 0.5, 0.5, 0.4337], ["C", 0.6667, 0.8333, 0.4337], ["C", 0.5, 1.0, 0.4337], ["C", 0.6667, 0.3333, 0.4337], ["C", 0.8333, 0.6667, 0.4337], ["C", 0.8333, 0.1667, 0.4337], ["Si", 1.0, 0.5, 0.391], ["Si", 0.1667, 0.8333, 0.391], ["Si", 0.0, 0.0, 0.391], ["Si", 0.1667, 0.3333, 0.391], ["Si", 0.3333, 0.6667, 0.391], ["Si", 0.3333, 0.1667, 0.391], ["Si", 0.5, 0.5, 0.391], ["Si", 0.6667, 0.8333, 0.391], ["Si", 0.5, 1.0, 0.391], ["Si", 0.6667, 0.3333, 0.391], ["Si", 0.8333, 0.6667, 0.391], ["Si", 0.8333, 0.1667, 0.391], ["C", 0.1667, 0.6667, 0.3767], ["C", 0.3333, 0.0, 0.3767], ["C", 0.1667, 0.1667, 0.3767], ["C", 0.3333, 0.5, 0.3767], ["C", 0.5, 0.8333, 0.3767], ["C", 0.5, 0.3333, 0.3767], ["C", 0.6667, 0.6667, 0.3767], ["C", 0.8333, 0.0, 0.3767], ["C", 0.6667, 0.1667, 0.3767], ["C", 0.8333, 0.5, 0.3767], ["C", 0.0, 0.8333, 0.3767], ["C", 0.0, 0.3333, 0.3767], ["H", 0.1667, 0.6667, 0.3526], ["H", 0.3333, 0.0, 0.3526], ["H", 0.1667, 0.1667, 0.3526], ["H", 0.3333, 0.5, 0.3526], ["H", 0.5, 0.8333, 0.3526], ["H", 0.5, 0.3333, 0.3526], ["H", 0.6667, 0.6667, 0.3526], ["H", 0.8333, 0.0, 0.3526], ["H", 0.6667, 0.1667, 0.3526], ["H", 0.8333, 0.5, 0.3526], ["H", 0.0, 0.8333, 0.3526], ["H", 0.0, 0.3333, 0.3526], ["Si", 0.0014, 0.4982, 0.0001], ["Si", 0.1599, 0.8331, 0.0009], ["Si", 0.0025, 0.0008, 0.9988], ["Si", 0.1684, 0.3295, 0.001], ["Si", 0.3313, 0.6657, 0.0053], ["Si", 0.3387, 0.1688, 0.999], ["Si", 0.505, 0.5013, 0.9954], ["Si", 0.662, 0.832, 0.9981], ["Si", 0.4889, 0.9927, 0.0], ["Si", 0.6671, 0.3334, 0.9984], ["Si", 0.8329, 0.6666, 0.9993], ["Si", 0.8318, 0.1618, 0.0021], ["C", 0.165, 0.6662, 0.0142], ["C", 0.3293, 0.9984, 0.015], ["C", 0.1697, 0.1657, 0.0143], ["C", 0.3367, 0.4999, 0.0122], ["C", 0.4973, 0.8316, 0.0144], ["C", 0.5035, 0.3377, 0.0132], ["C", 0.6644, 0.6662, 0.0125], ["C", 0.8316, 0.9958, 0.0143], ["C", 0.6618, 0.1623, 0.0125], ["C", 0.8348, 0.4988, 0.0134], ["C", 0.9962, 0.8326, 0.0145], ["C", 0.0001, 0.3314, 0.0148], ["Si", 0.1662, 0.6667, 0.0575], ["Si", 0.3326, 0.0004, 0.0569], ["Si", 0.167, 0.1659, 0.0566], ["Si", 0.335, 0.4998, 0.0568], ["Si", 0.5, 0.8334, 0.0574], ["Si", 0.5011, 0.3351, 0.056], ["Si", 0.6663, 0.6662, 0.0557], ["Si", 0.8334, 0.9987, 0.0566], ["Si", 0.6652, 0.1661, 0.0563], ["Si", 0.8331, 0.4995, 0.0563], ["Si", 0.999, 0.8337, 0.0568], ["Si", 0.9996, 0.3326, 0.0571], ["C", 0.1667, 0.5, 0.0709], ["C", 0.3333, 0.8333, 0.0709], ["C", 0.1667, 1.0, 0.0709], ["C", 0.3333, 0.3333, 0.0709], ["C", 0.5, 0.6667, 0.0709], ["C", 0.5, 0.1667, 0.0709], ["C", 0.6667, 0.5, 0.0709], ["C", 0.8333, 0.8333, 0.0709], ["C", 0.6667, 1.0, 0.0709], ["C", 0.8333, 0.3333, 0.0709], ["C", 0.0, 0.6667, 0.0709], ["C", 0.0, 0.1667, 0.0709], ["Si", 0.1667, 0.5, 0.1136], ["Si", 0.3333, 0.8333, 0.1136], ["Si", 0.1667, 1.0, 0.1136], ["Si", 0.3333, 0.3333, 0.1136], ["Si", 0.5, 0.6667, 0.1136], ["Si", 0.5, 0.1667, 0.1136], ["Si", 0.6667, 0.5, 0.1136], ["Si", 0.8333, 0.8333, 0.1136], ["Si", 0.6667, 1.0, 0.1136], ["Si", 0.8333, 0.3333, 0.1136], ["Si", 0.0, 0.6667, 0.1136], ["Si", 0.0, 0.1667, 0.1136], ["C", 0.1667, 0.6667, 0.1278], ["C", 0.3333, 0.0, 0.1278], ["C", 0.1667, 0.1667, 0.1278], ["C", 0.3333, 0.5, 0.1278], ["C", 0.5, 0.8333, 0.1278], ["C", 0.5, 0.3333, 0.1278], ["C", 0.6667, 0.6667, 0.1278], ["C", 0.8333, 0.0, 0.1278], ["C", 0.6667, 0.1667, 0.1278], ["C", 0.8333, 0.5, 0.1278], ["C", 0.0, 0.8333, 0.1278], ["C", 0.0, 0.3333, 0.1278], ["Si", 0.1667, 0.6667, 0.1704], ["Si", 0.3333, 0.0, 0.1704], ["Si", 0.1667, 0.1667, 0.1704], ["Si", 0.3333, 0.5, 0.1704], ["Si", 0.5, 0.8333, 0.1704], ["Si", 0.5, 0.3333, 0.1704], ["Si", 0.6667, 0.6667, 0.1704], ["Si", 0.8333, 0.0, 0.1704], ["Si", 0.6667, 0.1667, 0.1704], ["Si", 0.8333, 0.5, 0.1704], ["Si", 0.0, 0.8333, 0.1704], ["Si", 0.0, 0.3333, 0.1704], ["C", 1.0, 0.5, 0.1845], ["C", 0.1667, 0.8333, 0.1845], ["C", 0.0, 0.0, 0.1845], ["C", 0.1667, 0.3333, 0.1845], ["C", 0.3333, 0.6667, 0.1845], ["C", 0.3333, 0.1667, 0.1845], ["C", 0.5, 0.5, 0.1845], ["C", 0.6667, 0.8333, 0.1845], ["C", 0.5, 1.0, 0.1845], ["C", 0.6667, 0.3333, 0.1845], ["C", 0.8333, 0.6667, 0.1845], ["C", 0.8333, 0.1667, 0.1845], ["Si", 1.0, 0.5, 0.2272], ["Si", 0.1667, 0.8333, 0.2272], ["Si", 0.0, 0.0, 0.2272], ["Si", 0.1667, 0.3333, 0.2272], ["Si", 0.3333, 0.6667, 0.2272], ["Si", 0.3333, 0.1667, 0.2272], ["Si", 0.5, 0.5, 0.2272], ["Si", 0.6667, 0.8333, 0.2272], ["Si", 0.5, 1.0, 0.2272], ["Si", 0.6667, 0.3333, 0.2272], ["Si", 0.8333, 0.6667, 0.2272], ["Si", 0.8333, 0.1667, 0.2272], ["C", 0.1667, 0.6667, 0.2414], ["C", 0.3333, 0.0, 0.2414], ["C", 0.1667, 0.1667, 0.2414], ["C", 0.3333, 0.5, 0.2414], ["C", 0.5, 0.8333, 0.2414], ["C", 0.5, 0.3333, 0.2414], ["C", 0.6667, 0.6667, 0.2414], ["C", 0.8333, 0.0, 0.2414], ["C", 0.6667, 0.1667, 0.2414], ["C", 0.8333, 0.5, 0.2414], ["C", 0.0, 0.8333, 0.2414], ["C", 0.0, 0.3333, 0.2414], ["H", 0.1667, 0.6667, 0.2655], ["H", 0.3333, 0.0, 0.2655], ["H", 0.1667, 0.1667, 0.2655], ["H", 0.3333, 0.5, 0.2655], ["H", 0.5, 0.8333, 0.2655], ["H", 0.5, 0.3333, 0.2655], ["H", 0.6667, 0.6667, 0.2655], ["H", 0.8333, 0.0, 0.2655], ["H", 0.6667, 0.1667, 0.2655], ["H", 0.8333, 0.5, 0.2655], ["H", 0.0, 0.8333, 0.2655], ["H", 0.0, 0.3333, 0.2655], ["N", 0.4891, 0.3447, 0.7089], ["O", 0.0901, 0.9999, 0.8258], ["Hf", 0.4794, 0.1672, 0.6884], ["O", 0.4206, 0.1488, 0.8502], ["Hf", 0.1876, 0.1078, 0.9329], ["O", 0.0428, 0.3068, 0.7751], ["N", 0.3045, 0.0021, 0.9136], ["Al", 0.6456, 0.1596, 0.7835], ["O", 0.6694, 0.3548, 0.6572], ["O", 0.1144, 0.661, 0.7081], ["Hf", 0.692, 0.5154, 0.9319], ["O", 0.812, 0.5069, 0.7069], ["O", 0.1485, 0.5924, 0.8102], ["O", 0.8468, 0.6554, 0.7663], ["Hf", 0.058, 0.1578, 0.8028], ["O", 0.6557, 0.0483, 0.7552], ["O", 0.7026, 0.1337, 0.8685], ["N", 0.3587, 0.9935, 0.7134], ["O", 0.8761, 0.5145, 0.9131], ["Al", 0.4225, 0.6783, 0.7413], ["Al", 0.4552, 0.9589, 0.7434], ["O", 0.7484, 0.6392, 0.8909], ["N", 0.584, 0.319, 0.9053], ["N", 0.355, 0.1693, 0.9614], ["Hf", 0.7316, 0.4982, 0.7989], ["O", 0.7805, 0.8687, 0.8524], ["Al", 0.9615, 0.6453, 0.7294], ["O", 0.6129, 0.0943, 0.9232], ["O", 0.3459, 0.7778, 0.7612], ["Hf", 0.5039, 0.6774, 0.6809], ["O", 0.1424, 0.8167, 0.9646], ["Hf", 0.2753, 0.8073, 0.6871], ["O", 0.6734, 0.1884, 0.7021], ["N", 0.805, 0.3387, 0.7979], ["Hf", 0.8828, 0.588, 0.8673], ["O", 0.9137, 0.6752, 0.8255], ["Al", 0.289, 0.8639, 0.9419], ["O", 0.5378, 0.6993, 0.8976], ["O", 0.1678, 0.3334, 0.6544], ["Hf", 0.7711, 0.278, 0.9027], ["N", 0.4965, 0.5014, 0.6574], ["O", 0.252, 0.2902, 0.9111], ["N", 0.6537, 0.8512, 0.9603], ["Hf", 0.284, 0.6995, 0.849], ["O", 0.8629, 0.3958, 0.86], ["Al", 0.5114, 0.3295, 0.8687], ["O", 0.7904, 0.9915, 0.9103], ["O", 0.4557, 0.0824, 0.7744], ["Hf", 0.8755, 0.8438, 0.6883], ["O", 0.8516, 0.1636, 0.9645], ["Hf", 0.545, 0.8681, 0.9225], ["Hf", 0.62, 0.6584, 0.858], ["Al", 0.7411, 0.9389, 0.7525], ["O", 0.0191, 0.4866, 0.9632], ["O", 0.4421, 0.8744, 0.8751], ["O", 0.8233, 0.176, 0.656], ["Hf", 0.0046, 0.1869, 0.7343], ["O", 0.4543, 0.6826, 0.83], ["O", 0.1744, 0.844, 0.6541], ["Al", 0.9997, 0.4406, 0.7861], ["O", 0.3654, 0.5321, 0.7121], ["O", 0.56, 0.3855, 0.7756], ["Hf", 0.0939, 0.5669, 0.9139], ["O", 0.338, 0.1836, 0.6564], ["O", 0.3895, 0.5327, 0.7698], ["O", 0.5154, 0.5061, 0.9574], ["N", 0.496, 0.8326, 0.7098], ["O", 0.3087, 0.8985, 0.832], ["Al", 0.0077, 0.3197, 0.9505], ["O", 0.6742, 0.6732, 0.7014], ["Al", 0.6587, 0.5058, 0.6847], ["O", 0.1417, 0.8639, 0.782], ["Hf", 0.9349, 0.8237, 0.794], ["O", 0.4529, 0.9655, 0.9636], ["O", 0.8188, 0.6676, 0.6565], ["O", 0.9483, 0.1909, 0.838], ["O", 0.3413, 0.6858, 0.6552], ["O", 0.6548, 0.4609, 0.844], ["Al", 0.4936, 0.165, 0.9349], ["O", 0.9904, 0.9892, 0.6558], ["Al", 0.5183, 0.03, 0.8515], ["O", 0.6695, 0.8541, 0.6555], ["Al", 0.1795, 0.7184, 0.7796], ["N", 0.9874, 0.3401, 0.9117], ["O", 0.6283, 0.0798, 0.8185], ["Hf", 0.3533, 0.5001, 0.9082], ["N", 0.8306, 0.9971, 0.714], ["Hf", 0.3902, 0.3547, 0.7521], ["O", 0.6657, 0.334, 0.961], ["O", 0.0673, 0.0063, 0.8879], ["Al", 0.8028, 0.2385, 0.8355], ["Al", 0.5222, 0.6625, 0.7949], ["O", 0.0315, 0.5772, 0.7602], ["O", 0.166, 0.3313, 0.9642], ["Hf", 0.2949, 0.0571, 0.8028], ["Hf", 0.3154, 0.3421, 0.683], ["O", 0.6751, 0.6647, 0.8097], ["O", 0.9961, 0.495, 0.6534], ["N", 0.9103, 0.0001, 0.7756], ["N", 0.3131, 0.7047, 0.9324], ["Hf", 0.207, 0.9395, 0.8735], ["O", 0.2305, 0.5431, 0.8805], ["N", 0.2565, 0.2091, 0.7849], ["O", 0.9856, 0.816, 0.718], ["N", 0.0034, 0.0094, 0.9603], ["Hf", 0.8653, 0.3737, 0.6853], ["Hf", 0.6781, 0.0149, 0.6868], ["O", 0.5032, 0.0099, 0.6562], ["O", 0.4449, 0.4549, 0.8719], ["O", 0.9734, 0.3266, 0.7143], ["O", 0.1991, 0.2379, 0.7219], ["Hf", 0.9069, 0.0405, 0.8734], ["Al", 0.8334, 0.9907, 0.9485], ["O", 0.8243, 0.6516, 0.9629], ["O", 0.5948, 0.7742, 0.7629], ["N", 0.1072, 0.7154, 0.8774]]}, "structure_after_r2scan": {"lattice_angstrom": [[9.228, 5.328, 0.0], [-9.228, 5.328, 0.0], [0.0, 0.0, 44.332]], "sites_fractional": [["Si", 0.999, 0.5001, 0.6174], ["Si", 0.1652, 0.8338, 0.6183], ["Si", 0.9982, 0.998, 0.6197], ["Si", 0.1639, 0.3329, 0.618], ["Si", 0.3309, 0.6679, 0.6179], ["Si", 0.3314, 0.1676, 0.6186], ["Si", 0.4972, 0.4993, 0.619], ["Si", 0.6667, 0.8371, 0.6174], ["Si", 0.4992, 0.0022, 0.6187], ["Si", 0.6664, 0.3379, 0.6191], ["Si", 0.8313, 0.6667, 0.6193], ["Si", 0.8323, 0.169, 0.6187], ["C", 0.1656, 0.6675, 0.6039], ["C", 0.3329, 0.0017, 0.6047], ["C", 0.1645, 0.1653, 0.6047], ["C", 0.3316, 0.501, 0.6043], ["C", 0.4991, 0.8355, 0.6043], ["C", 0.4989, 0.3338, 0.6045], ["C", 0.665, 0.6682, 0.6047], ["C", 0.8336, 0.0026, 0.6047], ["C", 0.6657, 0.1697, 0.605], ["C", 0.8318, 0.5015, 0.6043], ["C", 0.998, 0.8325, 0.6046], ["C", 0.9982, 0.3327, 0.6039], ["Si", 0.1664, 0.6666, 0.5614], ["Si", 0.3334, 0.0006, 0.5617], ["Si", 0.1661, 0.1659, 0.5618], ["Si", 0.3331, 0.5002, 0.5616], ["Si", 0.4998, 0.8337, 0.5614], ["Si", 0.4999, 0.3333, 0.5617], ["Si", 0.6663, 0.6668, 0.5618], ["Si", 0.8337, 0.0006, 0.5617], ["Si", 0.6664, 0.1675, 0.5618], ["Si", 0.8328, 0.5003, 0.5616], ["Si", 0.9994, 0.8329, 0.5619], ["Si", 0.9995, 0.3327, 0.5614], ["C", 0.1667, 0.5, 0.5473], ["C", 0.3333, 0.8333, 0.5473], ["C", 0.1667, 1.0, 0.5473], ["C", 0.3333, 0.3333, 0.5473], ["C", 0.5, 0.6667, 0.5473], ["C", 0.5, 0.1667, 0.5473], ["C", 0.6667, 0.5, 0.5473], ["C", 0.8333, 0.8333, 0.5473], ["C", 0.6667, 1.0, 0.5473], ["C", 0.8333, 0.3333, 0.5473], ["C", 0.0, 0.6667, 0.5473], ["C", 0.0, 0.1667, 0.5473], ["Si", 0.1667, 0.5, 0.5046], ["Si", 0.3333, 0.8333, 0.5046], ["Si", 0.1667, 1.0, 0.5046], ["Si", 0.3333, 0.3333, 0.5046], ["Si", 0.5, 0.6667, 0.5046], ["Si", 0.5, 0.1667, 0.5046], ["Si", 0.6667, 0.5, 0.5046], ["Si", 0.8333, 0.8333, 0.5046], ["Si", 0.6667, 1.0, 0.5046], ["Si", 0.8333, 0.3333, 0.5046], ["Si", 0.0, 0.6667, 0.5046], ["Si", 0.0, 0.1667, 0.5046], ["C", 0.1667, 0.6667, 0.4903], ["C", 0.3333, 0.0, 0.4903], ["C", 0.1667, 0.1667, 0.4903], ["C", 0.3333, 0.5, 0.4903], ["C", 0.5, 0.8333, 0.4903], ["C", 0.5, 0.3333, 0.4903], ["C", 0.6667, 0.6667, 0.4903], ["C", 0.8333, 0.0, 0.4903], ["C", 0.6667, 0.1667, 0.4903], ["C", 0.8333, 0.5, 0.4903], ["C", 0.0, 0.8333, 0.4903], ["C", 0.0, 0.3333, 0.4903], ["Si", 0.1667, 0.6667, 0.4478], ["Si", 0.3333, 0.0, 0.4478], ["Si", 0.1667, 0.1667, 0.4478], ["Si", 0.3333, 0.5, 0.4478], ["Si", 0.5, 0.8333, 0.4478], ["Si", 0.5, 0.3333, 0.4478], ["Si", 0.6667, 0.6667, 0.4478], ["Si", 0.8333, 0.0, 0.4478], ["Si", 0.6667, 0.1667, 0.4478], ["Si", 0.8333, 0.5, 0.4478], ["Si", 0.0, 0.8333, 0.4478], ["Si", 0.0, 0.3333, 0.4478], ["C", 1.0, 0.5, 0.4337], ["C", 0.1667, 0.8333, 0.4337], ["C", 0.0, 0.0, 0.4337], ["C", 0.1667, 0.3333, 0.4337], ["C", 0.3333, 0.6667, 0.4337], ["C", 0.3333, 0.1667, 0.4337], ["C", 0.5, 0.5, 0.4337], ["C", 0.6667, 0.8333, 0.4337], ["C", 0.5, 1.0, 0.4337], ["C", 0.6667, 0.3333, 0.4337], ["C", 0.8333, 0.6667, 0.4337], ["C", 0.8333, 0.1667, 0.4337], ["Si", 1.0, 0.5, 0.391], ["Si", 0.1667, 0.8333, 0.391], ["Si", 0.0, 0.0, 0.391], ["Si", 0.1667, 0.3333, 0.391], ["Si", 0.3333, 0.6667, 0.391], ["Si", 0.3333, 0.1667, 0.391], ["Si", 0.5, 0.5, 0.391], ["Si", 0.6667, 0.8333, 0.391], ["Si", 0.5, 1.0, 0.391], ["Si", 0.6667, 0.3333, 0.391], ["Si", 0.8333, 0.6667, 0.391], ["Si", 0.8333, 0.1667, 0.391], ["C", 0.1667, 0.6667, 0.3767], ["C", 0.3333, 0.0, 0.3767], ["C", 0.1667, 0.1667, 0.3767], ["C", 0.3333, 0.5, 0.3767], ["C", 0.5, 0.8333, 0.3767], ["C", 0.5, 0.3333, 0.3767], ["C", 0.6667, 0.6667, 0.3767], ["C", 0.8333, 0.0, 0.3767], ["C", 0.6667, 0.1667, 0.3767], ["C", 0.8333, 0.5, 0.3767], ["C", 0.0, 0.8333, 0.3767], ["C", 0.0, 0.3333, 0.3767], ["H", 0.1667, 0.6667, 0.3526], ["H", 0.3333, 0.0, 0.3526], ["H", 0.1667, 0.1667, 0.3526], ["H", 0.3333, 0.5, 0.3526], ["H", 0.5, 0.8333, 0.3526], ["H", 0.5, 0.3333, 0.3526], ["H", 0.6667, 0.6667, 0.3526], ["H", 0.8333, 0.0, 0.3526], ["H", 0.6667, 0.1667, 0.3526], ["H", 0.8333, 0.5, 0.3526], ["H", 0.0, 0.8333, 0.3526], ["H", 0.0, 0.3333, 0.3526], ["Si", 0.0034, 0.4989, 0.0008], ["Si", 0.1602, 0.8327, 0.0018], ["Si", 0.0033, 0.0008, 0.9995], ["Si", 0.176, 0.3341, 0.0004], ["Si", 0.3333, 0.6714, 0.994], ["Si", 0.3394, 0.1666, 0.9987], ["Si", 0.5031, 0.4984, 0.9953], ["Si", 0.6647, 0.8323, 0.9983], ["Si", 0.4954, 0.9969, 0.0024], ["Si", 0.6688, 0.3315, 0.9995], ["Si", 0.833, 0.664, 0.9993], ["Si", 0.833, 0.1604, 0.0028], ["C", 0.1687, 0.667, 0.013], ["C", 0.3306, 0.9983, 0.0156], ["C", 0.1717, 0.1671, 0.0139], ["C", 0.3396, 0.5059, 0.0107], ["C", 0.4975, 0.83, 0.013], ["C", 0.5039, 0.336, 0.013], ["C", 0.6653, 0.6645, 0.0121], ["C", 0.8331, 0.9956, 0.0147], ["C", 0.6665, 0.1644, 0.014], ["C", 0.8357, 0.498, 0.0137], ["C", 0.9958, 0.8315, 0.0146], ["C", 0.003, 0.3309, 0.0144], ["Si", 0.1682, 0.6669, 0.0563], ["Si", 0.3323, 0.9999, 0.0573], ["Si", 0.1677, 0.1665, 0.0565], ["Si", 0.3357, 0.5024, 0.0554], ["Si", 0.4984, 0.8312, 0.0562], ["Si", 0.5006, 0.3346, 0.056], ["Si", 0.6657, 0.6657, 0.0556], ["Si", 0.8332, 0.9984, 0.0569], ["Si", 0.6663, 0.1663, 0.057], ["Si", 0.8335, 0.4997, 0.0565], ["Si", 0.9987, 0.8331, 0.0569], ["Si", 0.0007, 0.3327, 0.057], ["C", 0.1667, 0.5, 0.0709], ["C", 0.3333, 0.8333, 0.0709], ["C", 0.1667, 1.0, 0.0709], ["C", 0.3333, 0.3333, 0.0709], ["C", 0.5, 0.6667, 0.0709], ["C", 0.5, 0.1667, 0.0709], ["C", 0.6667, 0.5, 0.0709], ["C", 0.8333, 0.8333, 0.0709], ["C", 0.6667, 1.0, 0.0709], ["C", 0.8333, 0.3333, 0.0709], ["C", 0.0, 0.6667, 0.0709], ["C", 0.0, 0.1667, 0.0709], ["Si", 0.1667, 0.5, 0.1136], ["Si", 0.3333, 0.8333, 0.1136], ["Si", 0.1667, 1.0, 0.1136], ["Si", 0.3333, 0.3333, 0.1136], ["Si", 0.5, 0.6667, 0.1136], ["Si", 0.5, 0.1667, 0.1136], ["Si", 0.6667, 0.5, 0.1136], ["Si", 0.8333, 0.8333, 0.1136], ["Si", 0.6667, 1.0, 0.1136], ["Si", 0.8333, 0.3333, 0.1136], ["Si", 0.0, 0.6667, 0.1136], ["Si", 0.0, 0.1667, 0.1136], ["C", 0.1667, 0.6667, 0.1278], ["C", 0.3333, 0.0, 0.1278], ["C", 0.1667, 0.1667, 0.1278], ["C", 0.3333, 0.5, 0.1278], ["C", 0.5, 0.8333, 0.1278], ["C", 0.5, 0.3333, 0.1278], ["C", 0.6667, 0.6667, 0.1278], ["C", 0.8333, 0.0, 0.1278], ["C", 0.6667, 0.1667, 0.1278], ["C", 0.8333, 0.5, 0.1278], ["C", 0.0, 0.8333, 0.1278], ["C", 0.0, 0.3333, 0.1278], ["Si", 0.1667, 0.6667, 0.1704], ["Si", 0.3333, 0.0, 0.1704], ["Si", 0.1667, 0.1667, 0.1704], ["Si", 0.3333, 0.5, 0.1704], ["Si", 0.5, 0.8333, 0.1704], ["Si", 0.5, 0.3333, 0.1704], ["Si", 0.6667, 0.6667, 0.1704], ["Si", 0.8333, 0.0, 0.1704], ["Si", 0.6667, 0.1667, 0.1704], ["Si", 0.8333, 0.5, 0.1704], ["Si", 0.0, 0.8333, 0.1704], ["Si", 0.0, 0.3333, 0.1704], ["C", 1.0, 0.5, 0.1845], ["C", 0.1667, 0.8333, 0.1845], ["C", 0.0, 0.0, 0.1845], ["C", 0.1667, 0.3333, 0.1845], ["C", 0.3333, 0.6667, 0.1845], ["C", 0.3333, 0.1667, 0.1845], ["C", 0.5, 0.5, 0.1845], ["C", 0.6667, 0.8333, 0.1845], ["C", 0.5, 1.0, 0.1845], ["C", 0.6667, 0.3333, 0.1845], ["C", 0.8333, 0.6667, 0.1845], ["C", 0.8333, 0.1667, 0.1845], ["Si", 1.0, 0.5, 0.2272], ["Si", 0.1667, 0.8333, 0.2272], ["Si", 0.0, 0.0, 0.2272], ["Si", 0.1667, 0.3333, 0.2272], ["Si", 0.3333, 0.6667, 0.2272], ["Si", 0.3333, 0.1667, 0.2272], ["Si", 0.5, 0.5, 0.2272], ["Si", 0.6667, 0.8333, 0.2272], ["Si", 0.5, 1.0, 0.2272], ["Si", 0.6667, 0.3333, 0.2272], ["Si", 0.8333, 0.6667, 0.2272], ["Si", 0.8333, 0.1667, 0.2272], ["C", 0.1667, 0.6667, 0.2414], ["C", 0.3333, 0.0, 0.2414], ["C", 0.1667, 0.1667, 0.2414], ["C", 0.3333, 0.5, 0.2414], ["C", 0.5, 0.8333, 0.2414], ["C", 0.5, 0.3333, 0.2414], ["C", 0.6667, 0.6667, 0.2414], ["C", 0.8333, 0.0, 0.2414], ["C", 0.6667, 0.1667, 0.2414], ["C", 0.8333, 0.5, 0.2414], ["C", 0.0, 0.8333, 0.2414], ["C", 0.0, 0.3333, 0.2414], ["H", 0.1667, 0.6667, 0.2655], ["H", 0.3333, 0.0, 0.2655], ["H", 0.1667, 0.1667, 0.2655], ["H", 0.3333, 0.5, 0.2655], ["H", 0.5, 0.8333, 0.2655], ["H", 0.5, 0.3333, 0.2655], ["H", 0.6667, 0.6667, 0.2655], ["H", 0.8333, 0.0, 0.2655], ["H", 0.6667, 0.1667, 0.2655], ["H", 0.8333, 0.5, 0.2655], ["H", 0.0, 0.8333, 0.2655], ["H", 0.0, 0.3333, 0.2655], ["N", 0.4865, 0.3337, 0.7092], ["O", 0.0728, 0.9802, 0.8278], ["Hf", 0.4755, 0.1543, 0.6888], ["O", 0.4088, 0.1149, 0.8512], ["Hf", 0.1824, 0.0667, 0.9339], ["O", 0.0384, 0.2866, 0.7756], ["N", 0.322, 0.9779, 0.9158], ["Al", 0.6398, 0.13, 0.7845], ["O", 0.6695, 0.3494, 0.6574], ["O", 0.1092, 0.6469, 0.7098], ["Hf", 0.7, 0.4996, 0.9319], ["O", 0.8092, 0.4966, 0.7076], ["O", 0.1454, 0.5641, 0.8126], ["O", 0.8415, 0.635, 0.7674], ["Hf", 0.0513, 0.1351, 0.8025], ["O", 0.6501, 0.0278, 0.7545], ["O", 0.6783, 0.1218, 0.8675], ["N", 0.3576, 0.9813, 0.714], ["O", 0.8797, 0.4962, 0.9142], ["Al", 0.4174, 0.6582, 0.7423], ["Al", 0.4492, 0.9351, 0.7436], ["O", 0.7525, 0.613, 0.8907], ["N", 0.5893, 0.295, 0.9069], ["N", 0.3551, 0.1641, 0.9608], ["Hf", 0.7264, 0.4698, 0.7997], ["O", 0.7804, 0.8296, 0.8524], ["Al", 0.9562, 0.6315, 0.7317], ["O", 0.6272, 0.0708, 0.9233], ["O", 0.3375, 0.7541, 0.7622], ["Hf", 0.5024, 0.6697, 0.6813], ["O", 0.1502, 0.8331, 0.9647], ["Hf", 0.2684, 0.7921, 0.6879], ["O", 0.6715, 0.1814, 0.7022], ["N", 0.798, 0.3092, 0.7991], ["Hf", 0.8921, 0.5649, 0.8678], ["O", 0.9101, 0.6448, 0.8264], ["Al", 0.306, 0.8611, 0.9476], ["O", 0.5395, 0.6729, 0.9003], ["O", 0.1682, 0.3294, 0.6547], ["Hf", 0.7725, 0.2552, 0.9028], ["N", 0.4946, 0.494, 0.6579], ["O", 0.2271, 0.2423, 0.9103], ["N", 0.6643, 0.8481, 0.9599], ["Hf", 0.2811, 0.662, 0.8525], ["O", 0.8692, 0.3727, 0.8601], ["Al", 0.5111, 0.2962, 0.8702], ["O", 0.8153, 0.9841, 0.9075], ["O", 0.4479, 0.0535, 0.7767], ["Hf", 0.8761, 0.8324, 0.6886], ["O", 0.8507, 0.1566, 0.965], ["Hf", 0.5513, 0.8444, 0.9232], ["Hf", 0.6117, 0.623, 0.8603], ["Al", 0.7355, 0.9176, 0.7525], ["O", 0.0167, 0.4798, 0.9639], ["O", 0.4378, 0.8465, 0.8766], ["O", 0.8218, 0.1698, 0.6563], ["Hf", 0.0001, 0.1719, 0.7344], ["O", 0.4486, 0.6415, 0.8322], ["O", 0.1728, 0.835, 0.6548], ["Al", 0.995, 0.4183, 0.7878], ["O", 0.3618, 0.5214, 0.712], ["O", 0.5549, 0.3568, 0.7763], ["Hf", 0.096, 0.5484, 0.9182], ["O", 0.3366, 0.1765, 0.6566], ["O", 0.3885, 0.5086, 0.7703], ["O", 0.5062, 0.4921, 0.9559], ["N", 0.4912, 0.8193, 0.7109], ["O", 0.3139, 0.8639, 0.8324], ["Al", 0.0076, 0.3101, 0.9524], ["O", 0.6732, 0.6646, 0.7016], ["Al", 0.6563, 0.4959, 0.6851], ["O", 0.1309, 0.8376, 0.7856], ["Hf", 0.9169, 0.7972, 0.7969], ["O", 0.4708, 0.99, 0.9656], ["O", 0.8179, 0.6604, 0.6565], ["O", 0.9395, 0.1562, 0.8398], ["O", 0.3398, 0.6792, 0.6555], ["O", 0.6428, 0.4286, 0.8442], ["Al", 0.5039, 0.1473, 0.938], ["O", 0.9885, 0.9825, 0.6563], ["Al", 0.5112, 0.9932, 0.8496], ["O", 0.6652, 0.8473, 0.6558], ["Al", 0.1753, 0.6961, 0.7828], ["N", 0.9936, 0.3315, 0.9132], ["O", 0.6299, 0.0393, 0.8179], ["Hf", 0.3533, 0.4491, 0.9158], ["N", 0.8268, 0.9825, 0.7142], ["Hf", 0.3861, 0.3297, 0.7527], ["O", 0.6668, 0.3225, 0.9621], ["O", 0.0749, 0.9563, 0.8897], ["Al", 0.797, 0.2082, 0.8362], ["Al", 0.5202, 0.6372, 0.7958], ["O", 0.0257, 0.5572, 0.7627], ["O", 0.1785, 0.3431, 0.963], ["Hf", 0.2864, 0.0294, 0.8042], ["Hf", 0.3121, 0.333, 0.6832], ["O", 0.6737, 0.6389, 0.8101], ["O", 0.9939, 0.4903, 0.6537], ["N", 0.9031, 0.977, 0.7761], ["N", 0.3291, 0.6968, 0.9499], ["Hf", 0.2279, 0.9103, 0.8763], ["O", 0.2535, 0.5375, 0.8903], ["N", 0.2488, 0.1789, 0.7851], ["O", 0.9819, 0.802, 0.7189], ["N", 0.0056, 0.0084, 0.9609], ["Hf", 0.865, 0.3665, 0.6855], ["Hf", 0.6781, 0.0087, 0.6875], ["O", 0.5029, 0.0054, 0.6563], ["O", 0.4452, 0.4203, 0.8779], ["O", 0.9693, 0.3107, 0.7142], ["O", 0.1956, 0.2254, 0.7218], ["Hf", 0.927, 0.9995, 0.8708], ["Al", 0.8401, 0.9907, 0.9469], ["O", 0.8223, 0.6428, 0.9628], ["O", 0.5895, 0.7537, 0.7643], ["N", 0.1143, 0.684, 0.879]]}, "definitions": "The barrier for holes is the channel's valence edge less the insulator's, and that for electrons is the insulator's conduction edge less the channel's. By our own rule, the glass's valence edge passes over one filled level for every 20 anions, which in oxides usually puts it 0.2 to 0.7 eV under the highest, and with nitrogen can put it further. Its conduction edge passes over up to as many empty levels that are spread over fewer than ten atoms.", "run_times": ["r²SCAN and HSE06 on the channel's crystal (8 atoms): 8 s on 16 vCPUs (Intel Xeon).", "melt, quench and vibrations of the glass with PET-MAD, 6 runs (111 atoms): 2,793 to 2,860 s each on 4 vCPUs (AMD EPYC).", "r²SCAN relaxation of the glass in the DFT code, 6 runs (111 atoms): 184 to 657 s each on 16 vCPUs (Intel Xeon).", "levels of the glass in the DFT code, once with HSE06 and twice with dielectric-dependent PBE0, 6 runs (111 atoms): 548 to 743 s each on 16 vCPUs (Intel Xeon).", "melt and quench of the insulator on the channel with PET-MAD, 10 runs (284 atoms): 650 to 2,319 s each on 16 vCPUs (AMD EPYC, Intel Xeon).", "r²SCAN relaxation of the stack in the DFT code, 10 runs (380 atoms): 240 to 732 s each on 16 vCPUs (Intel Xeon)."]}